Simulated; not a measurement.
{"formula": "Li4Ta3NbO12", "space_group": "R3", "property": "Seebeck coefficient against doping and temperature", "of": {"carriers": "holes"}, "method": {"name": "Boltzmann equation at a constant relaxation time, on HSE06's bands with spin–orbit coupling, as our own script fitted them to its levels and r²SCAN's", "program": "The DFT code and BoltzTraP2 26.3.1", "known_error": "In our only tests with gaps over 1 eV in r²SCAN, on three oxides and TiCoSb, whose gaps reach 2.2 eV, it fell short of all 14 measured coefficients, typically by a third. Our checks add no k-points between the lines that a note describes, so a value can occasionally be off by several times what they show, above all where many bands cross near an edge, as in a supercell."}, "notes": ["Each mass is that of one parabolic band with as many holes and the same conductivity or Seebeck coefficient.", "The values without an axis are for grains of all orientations side by side.", "While one sign of carrier conducts, the coefficient depends on how the relaxation time changes with energy, and not on its length. The second set of values has scattering in proportion to the density of states, which in doped crystals missed measurements by more, nearly always falling short, and sometimes had the wrong sign.", "Doping only moves the Fermi level in the static crystal's bands, which is crude at 10²¹ per cm³. Phonon drag and polarons are left out, and whether the crystal can be so doped or so heated isn't calculated.", "The remaining notes are on the crystal's structure and ground state.", "In a wide-gap oxide of Ti, V, Nb, Ta, Mo or W, the gap in r²SCAN is typically 0 to 15% below the measured edge of absorption, by our tests."], "caution": "Some of these results are doubtful; see the notes after them.", "structure": {"cell": {"a": 5.136, "c": 27.638}, "sites": [["Li", "3a", 0, 0, 0], ["Li", "3a", 0, 0, 0.2489], ["Li", "3a", 0, 0, 0.4987], ["Li", "3a", 0, 0, 0.7482], ["Ta", "3a", 0, 0, 0.1405], ["Ta", "3a", 0, 0, 0.3905], ["Ta", "3a", 0, 0, 0.8904], ["Nb", "3a", 0, 0, 0.6402], ["O", "9b", 0.0459, 0.7025, 0.3567], ["O", "9b", 0.0469, 0.3439, 0.1067], ["O", "9b", 0.0469, 0.3436, 0.6066], ["O", "9b", 0.0471, 0.703, 0.8567]], "relaxed_in": "r²SCAN", "starting_structure": "an ordered model of a disordered alloy, made by putting other elements into a structure from the Materials Project or the Crystallography Open Database and relaxing it with the learned potential PET-OMat"}, "values": {"net_doping_per_cm3": [1e+18, 1e+19, 1e+20, 1e+21], "seebeck_coefficient_microvolt_per_K": {"300 K": [702, 505, 314, 159], "600 K": [830, 632, 434, 245], "900 K": [886, 687, 489, 294]}, "seebeck_coefficient_with_scattering_by_density_of_states_microvolt_per_K": {"300 K": [586, 389, 199, 50], "600 K": [723, 525, 328, 147], "900 K": [800, 602, 404, 215]}, "seebeck_coefficient_by_axis_microvolt_per_K": {"a": {"300 K": [694, 497, 304, 144], "600 K": [816, 618, 420, 232], "900 K": [873, 675, 477, 282]}, "c": {"300 K": [747, 550, 366, 223], "600 K": [875, 677, 479, 284], "900 K": [917, 719, 521, 323]}}, "conductivity_over_relaxation_time_1e18_per_ohm_m_s": {"300 K": [0.0086, 0.085, 0.83, 6.7], "600 K": [0.0053, 0.053, 0.53, 4.9], "900 K": [0.004, 0.04, 0.4, 3.9]}, "conductivity_over_relaxation_time_by_axis_1e18_per_ohm_m_s": {"a": {"300 K": [0.011, 0.11, 1.0, 8.1], "600 K": [0.0061, 0.061, 0.6, 5.4], "900 K": [0.0043, 0.043, 0.43, 4.1]}, "c": {"300 K": [0.004, 0.04, 0.39, 3.9], "600 K": [0.0038, 0.038, 0.38, 3.7], "900 K": [0.0034, 0.034, 0.34, 3.4]}}, "fermi_level_below_the_valence_band_top_eV": {"300 K": [-0.14, -0.08, -0.01, 0.06], "600 K": [-0.36, -0.24, -0.12, 0.0], "900 K": [-0.61, -0.43, -0.25, -0.07]}, "conductivity_mass_in_electron_masses": {"300 K": [3.3, 3.3, 3.4, 4.2], "600 K": [5.3, 5.3, 5.4, 5.8], "900 K": [7.0, 7.0, 7.0, 7.3]}, "seebeck_mass_in_electron_masses": {"300 K": [5.0, 5.1, 5.3, 6.7], "600 K": [6.8, 6.8, 6.8, 7.0], "900 K": [6.9, 6.9, 6.9, 7.0]}, "highest_power_factor_over_relaxation_time_1e10_W_per_m_K2_s": {"300 K": 17, "600 K": 29, "900 K": 33}, "doping_at_that_power_factor_per_cm3": {"300 K": 1e+21, "600 K": 1e+21, "900 K": 1e+21}, "seebeck_coefficient_at_that_power_factor_microvolt_per_K": {"300 K": 159, "600 K": 245, "900 K": 294}, "gap_of_these_bands_eV": 5.12}, "ground_state": {"method": "r²SCAN", "program": "dft", "energy_above_hull_meV_per_atom": 1, "magnetic_order": "none"}, "notes_on_the_results": {"notes": ["The bands are r²SCAN's, corrected by a fit to HSE06's own levels at 35 k-points. Near the edges the fit misses a point that is left out of it by about 2 meV, on average.", "The bands have a gap of 5.12 eV, against a gap of 4.07 eV in r²SCAN with spin–orbit coupling.", "Within 0.3 eV of their top, the valence bands have maxima at a point near k = (0, 0, 1) (2 valleys, with one spin), at the zone-boundary point k = (0, 0, 1.5) (one valley, with one spin, 0.02 eV lower), at a point near k = (0, 0, 0.89) (2 valleys, with one spin, 0.04 eV lower), at the zone-boundary point k = (0, 0, 1.5) (one valley, with one spin, 0.05 eV lower) and further off at other points. Here k is in the reciprocal axes of the conventional cell. Valleys with a barrier of under 15 meV between them count as one. Where the coupling parts the spins, a valley that is named for a point may lie beside it. Where two bands cross, the interpolation can make the crossing look like a valley.", "The sums count the calculated bands' states within 1.2 eV of the band edges, with BoltzTraP2's limit on the Fermi function's argument (fd._FD_XMAX) set to 60. For the second set, our script finds the mean squared velocity at each energy in bins of 0.005 meV, on up to eight randomly shifted k-meshes.", "BoltzTraP2 interpolated the bands from 1,298 k-points that symmetry leaves distinct, and misses further points near the edges by about 1 meV. The crystal's lattice planes lie up to 9.2 Å apart, so each k-point near a band edge was put on a line of 16 across the zone, at right angles to those planes. As a check, the sums were repeated with lines of half as many, and with a Fourier series that is smoother from one line to the next, each time with other random shifts. That changes the given tables of Seebeck coefficients and conductivities by 3% or less, with a coefficient's size taken as at least 86 μV/K and at most 500.", "The highest power factor is sought among the dopings of 10¹⁷ to 10²¹ per cm³ that give the coefficient the carriers' own sign, and leave the Fermi level within 0.5 eV of the gap. At 300, 600 and 900 K it is still rising at one of those limits."]}, "run_times": {"this_property": ["r²SCAN+SOC single point with band energies, 17 runs (20 atoms, 49 k-points): from 12 s (bands at 4 k-points) to 3.0 min (bands at 96 k-points) on 16 vCPUs, summing to 22 min.", "Gaussian-process model of a hybrid's correction to the bands, 3 runs: 2 to 3 s each on 4 vCPUs (AMD EPYC), summing to 8 s.", "HSE06+SOC single point with band energies, 2 runs (20 atoms, 25 k-points, light settings): 3.3 min (bands at 12 k-points) and 4.1 min (bands at 18 k-points) on 16 vCPUs (AMD EPYC).", "BoltzTraP2, band interpolation and Boltzmann transport, 3 runs (20 atoms, 38 bands): from 56 s (650 irreducible k-points) to 71 s (1,298 irreducible k-points) on 4 vCPUs (Intel Xeon), summing to 3.3 min.", "BoltzTraP2, band interpolation and search for valleys (20 atoms, 38 bands, 248 irreducible k-points): 3 s on 4 vCPUs (Intel Xeon).", "Together these used 7.9 vCPU-hours."]}}